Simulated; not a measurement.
{"formula": "Mg4VN4", "space_group": "P-1", "property": "a calculation that gave no result", "of": {"calculation": "a fit to the energies of spin orders", "settings": {"transition": "Néel"}}, "method": {"name": "a fit to the energies of spin orders, for the crystal as relaxed in r²SCAN", "program": "The DFT code for the ground state"}, "notes": ["The remaining notes are on the crystal's structure and ground state.", "r²SCAN can choose the wrong magnetic order, or give one to a crystal that really has none."], "caution": "The crystal's structure or ground state is in some doubt; see the notes after the results.", "structure": {"cell": {"a": 5.351, "b": 5.346, "c": 8.178, "alpha": 71.42, "beta": 84.12, "gamma": 69.5}, "sites": [["Mg", "2i", 0.2276, 0.3312, 0.2952], ["Mg", "2i", 0.245, 0.5494, 0.9189], ["Mg", "2i", 0.2473, 0.9603, 0.0938], ["Mg", "2i", 0.2564, 0.7426, 0.5023], ["V", "2i", 0.2284, 0.1108, 0.7343], ["N", "2i", 0.0119, 0.3031, 0.88], ["N", "2i", 0.0143, 0.92, 0.6959], ["N", "2i", 0.3314, 0.3123, 0.5361], ["N", "2i", 0.4907, 0.819, 0.8794]], "relaxed_in": "r²SCAN", "starting_structure": "a calculated one from the Materials Project"}, "ground_state": {"method": "r²SCAN", "program": "dft", "energy_above_hull_meV_per_atom": 53, "magnetic_order": "antiferromagnetic"}, "notes_on_the_results": {"notes": ["The calculation in r²SCAN gave no ordering temperature. The couplings were to be fitted to the energies of collinear orders. 16 runs were made, in cells of up to 36 atoms, of which 7 are left out, for moments that changed their sizes or directions. The k-meshes have 48 to 120 points. That leaves too few to fix the couplings, so there are no values. Spins that turn over or change size with their order don't follow a Heisenberg model.", "The remaining notes are on the crystal's structure and ground state.", "In r²SCAN, a gap as narrow as this crystal's is often half the real one, or less."]}, "run_times": {"this_calculation": ["r²SCAN single point, 17 runs (spin-polarised): from 15 s (18 atoms, 120 k-points) to 37 s (36 atoms, 60 k-points) on 16 vCPUs (AMD EPYC), summing to 7.0 min."]}}